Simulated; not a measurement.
{"formula": "Ba3Pt2ZrO9", "space_group": "P6_3/mmc", "property": "dielectric response", "method": {"name": "r²SCAN perturbation theory, at 0 K", "program": "dft"}, "notes": ["The indices and the reflectance, at normal incidence, hold well below the gap and above the vibrations, and the polarisability is by Clausius and Mossotti's relation. A single permittivity is a mean over directions, and the single index and the reflectance follow from the mean electronic permittivity. The principal indices are listed lowest first, and the birefringence is their spread.", "Tensors have x along a and y in the plane of a and b, and a Born tensor is that of the atom at its site's listed position, with a row for each direction of the field. An element's sites are numbered in the structure's order.", "The listed frequencies are harmonic, at Γ and transverse, with each degenerate set given once. Stability away from Γ wasn't calculated.", "The values leave out spin–orbit coupling.", "The remaining notes are on the crystal's structure and ground state.", "In our tests on compounds of Rh, Ir, Pd, Pt or Au with oxygen or a halogen, the gap in r²SCAN was typically 30 to 50% narrower than HSE06's, which may itself be too wide.", "With spin–orbit coupling a gap in r²SCAN is usually too narrow, so it needn't be nearer the real one than the gap without."], "caution": "Some of these results are doubtful; see the notes after them.", "values": {"static_permittivity": 20.4, "electronic_permittivity": 5.16, "ionic_permittivity": 15.3, "refractive_index": 2.27, "principal_refractive_indices": [2.207, 2.207, 2.394], "birefringence": 0.187, "reflectance_below_the_gap": 0.151, "electronic_polarisability_Å3_per_formula_unit": 29.8, "static_permittivity_tensor": [[17.5, 0, 0], [0, 17.5, 0], [0, 0, 26.4]], "electronic_permittivity_tensor": [[4.87, 0, 0], [0, 4.87, 0], [0, 0, 5.73]], "born_charges_e": [{"site": "Ba1", "mean": 2.69, "tensor": [[2.82, 0, 0], [0, 2.82, 0], [0, 0, 2.43]]}, {"site": "Ba2", "mean": 3.0, "tensor": [[3.1, 0, 0], [0, 3.1, 0], [0, 0, 2.81]]}, {"site": "Pt", "mean": 2.73, "tensor": [[2.19, 0, 0], [0, 2.19, 0], [0, 0, 3.83]]}, {"site": "Zr", "mean": 6.85, "tensor": [[6.64, 0, 0], [0, 6.64, 0], [0, 0, 7.28]]}, {"site": "O1", "mean": -1.94, "tensor": [[-1.1, 0, 0], [0, -2.58, 0], [0, 0, -2.14]]}, {"site": "O2", "mean": -2.53, "tensor": [[-1.57, 0, 0], [0, -3.26, -1.24], [0, -1.7, -2.76]]}], "infrared_active_frequencies_cm-1": [71, 86, 97, 110, 201, 239, 251, 283, 312, 367, 488, 530, 665, 671], "permittivity_that_each_adds": [3.4, 1.47, 0.02, 5.48, 0.01, 0.1, 0.17, 1.19, 0.98, 0.3, 0.53, 0.73, 0.41, 0.5], "other_optical_frequencies_cm-1": [46, 59, 67, 76, 79, 83, 95, 101, 102, 110, 110, 120, 131, 144, 164, 165, 173, 222, 234, 247, 248, 254, 291, 296, 299, 307, 324, 335, 336, 364, 368, 368, 451, 456, 538, 538, 589, 592, 651, 675, 691, 765, 808, 810], "highest_polar_longitudinal_frequency_cm-1": 763}, "structure": {"cell": {"a": 5.809, "c": 14.701}, "sites": [["Ba", "2b", 0, 0, 0.25], ["Ba", "4f", "1/3", "2/3", 0.0907], ["Pt", "4f", "1/3", "2/3", 0.6575], ["Zr", "2a", 0, 0, 0], ["O", "6h", 0.516, 0.032, 0.25], ["O", "12k", 0.1686, 0.3372, 0.5805]], "relaxed_in": "r²SCAN", "starting_structure": "a guess, made by putting other elements into another crystal's structure, and relaxing or resizing it with learned potentials"}, "ground_state": {"method": "r²SCAN", "program": "dft", "energy_above_hull_meV_per_atom": 0, "magnetic_order": "none"}, "notes_on_the_results": {"notes": ["The k-mesh may be coarse for the vibrations. It wasn't refined further, since a small error in their forces would change the static permittivity by under 4%.", "Of the 15.3 that the ions add to the mean permittivity, 5.48 comes from the vibration at 110 cm⁻¹ (kinetic energy 62% Ba and 27% Pt), 3.40 from that at 71 cm⁻¹ (68% Ba and 20% Pt) and 1.47 from that at 86 cm⁻¹ (87% Ba). The polar vibrations' mean frequency, weighted by what each adds and taken over inverse squares, is 105 cm⁻¹.", "The lowest optical vibration's kinetic energy is 38% Ba, 28% Pt, 20% O and 14% Zr, and the highest one's 98% O.", "The structure's symmetry forbids piezoelectricity.", "The remaining notes are on the crystal's structure and ground state.", "The ground state's band edges weren't searched for again with spin–orbit coupling, so its gap with that may be too wide."], "on_the_method": {"known_error": "In our tests against measurements, in r²SCAN, electronic permittivities over 5, in transition metals' compounds, were typically 16% too high (12 crystals), and static ones from 20 to 40 were 16% off (20, mostly measured at room temperature)."}}, "run_times": {"this_property": ["r²SCAN DFPT Γ-point phonons, permittivity and Born charges with their ground state (30 atoms, 50 k-points, further k-points of its own for the field's response): 2.6 min on 16 vCPUs (Intel Xeon)."]}}